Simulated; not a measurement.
{"formula": "ZnTe", "space_group": "F-43m", "property": "point defect", "of": {"defect": "Sb on Te's site"}, "method": {"name": "r²SCAN+rVV10 supercell at one k-point, searched from several starting structures in PBEsol, corrected for its size, and set against HSE06's band edges", "program": "VASP 6.6.1, with our DFT code for the band edges and the permittivity, and pydefect 0.10.1 for the correction", "known_error": "Twenty-four acceptors' levels were 0.26 eV from measured ones on average, and mostly too deep, and localised holes were up to 0.8 eV too deep; formation energies were 0.5 eV off for Schottky and Frenkel pairs, nearly all in halides, and a like calculation of neutral oxygen vacancies was 0.8 eV off."}, "notes": ["Charges from +1 to −1 were calculated, in a supercell of 54 atoms whose images lie 12.9 Å apart. There, at one mean-value k-point, away from Γ, VASP relaxed seven defect structures with PBEsol, and then, with r²SCAN+rVV10, the best at each charge that the defect held. A relaxation stops, often at its first step in the second functional, once it is predicted to gain under 4 meV more in the first or 8 meV in the second, and that gain is counted. One that runs out of steps may have up to 50 meV left. The size correction (after Kumagai and Oba) uses a static permittivity of 10.3.", "Only the nearest neighbours are listed, so longer bonds may be left out.", "The remaining notes are on the crystal's structure and ground state.", "The gap in r²SCAN+rVV10 is typically 20 to 30% too narrow, by our tests.", "With spin–orbit coupling a gap in r²SCAN+rVV10 is usually too narrow, so it needn't be nearer the real one than the gap without."], "caution": "Some of these results are doubtful; see the notes after them.", "structure": {"cell": {"a": 6.082}, "sites": [["Zn", "4a", 0, 0, 0], ["Te", "4c", 0.25, 0.25, 0.25]], "relaxed_in": "r²SCAN+rVV10", "starting_structure": "a calculated one from the Materials Project"}, "values": {"host_band_gap_eV": 2.32, "stable_charges": [0, -1], "further_charges_may_be_stable": true, "transition_levels": [{"charges": "0/-1", "above_valence_band_eV": 0.55, "below_conduction_band_eV": 1.77}], "formation_energy_with_fermi_level_at_valence_band_top_eV": {"0": 0.75, "-1": 1.29}, "formation_energy_with_fermi_level_in_mid_gap_eV": 0.14, "growth_for_these_energies": {"favours_the_defect": "most", "chemical_potentials_from_elements_at_0_K_eV": {"Sb": -0.06, "Te": -1.02}, "in_equilibrium_with": ["solid ZnSb from the Materials Project"]}, "unpaired_electrons": {"0": 1, "-1": 0}}, "ground_state": {"method": "r²SCAN+rVV10", "program": "our DFT code", "energy_above_hull_meV_per_atom": 0, "magnetic_order": "none"}, "notes_on_the_results": {"notes": ["Aligned by the mean electrostatic potential, HSE06's valence-band top lies 0.26 eV below r²SCAN+rVV10's, and its conduction-band bottom 0.22 eV above r²SCAN+rVV10's, whose gap is 1.84 eV with the supercell's settings. These values leave out spin–orbit coupling, which narrows the ground state's gap by 0.28 eV. Unless it is said below, a deep level stays put while those edges move, so its depth changes by that edge's shift.", "At the level (0/−1) the hole is localised on and around one Sb (one with 4 Zn neighbours), though it is at the point of spreading. Its energy is taken from the orbital that it empties, in the distorted cell with that orbital filled, since r²SCAN would spread it out, and moves with the valence-band top from r²SCAN to HSE06. In our tests holes that spread this far over their neighbours came out 0.2 to 0.3 eV too deep in a cell of the usual size. It isn't known whether the defect can turn positive, since no starting structure put a second hole into the first one's distortion.", "At a charge of −1, it has 4 Zn at 2.54 Å, where Te had 4 Zn at 2.63 Å. At a charge of 0 the defect has the localised hole. 28% of its orbital is on one Sb, with 22% in all on two Te and 15% in all on two Zn nearby. The Sb's 4 bonds to Zn, of 2.54 Å, lengthen by between 0.02 and 0.19 Å.", "The following capture's numbers are only for information, and aren't settled, since the carrier is loosely trapped, and in GaN such a one's emission came out 0.8 eV too low. At a charge of 0 the defect can capture an electron from the conduction-band bottom, which frees 1.77 eV. The atoms then move, by 3.1 amu^½ Å in mass-weighted distance, and give 0.41 eV to phonons, so the emission peaks at 1.36 eV. Of that relaxation, 0.07 eV is the correction for the cell's size, mostly for the ions' polarisation beyond it. The motion and its forces are only those within the cell. By the forces that set off that motion, the phonons' mean energy is 21 meV, and so the Huang–Rhys factor is 20. That makes the band 0.22 eV wide at half its height in the cold, and 0.35 eV at 300 K. The two states' parabolas cross 1.1 eV up, which is the classical barrier to capture without light. Any error in HSE06's gap passes into these energies.", "With the Fermi level less than 1.02 eV below the conduction-band bottom its energy is below zero, so it would form until it had pushed the Fermi level back.", "The remaining notes are on the crystal's structure and ground state.", "The crystal's relaxation began in space group P3_1 with 6 atoms in the primitive cell, and ended within 0.03 Å of the higher symmetry of space group F-43m."]}, "run_times": {"this_property": ["Our DFT code, r²SCAN single point, 2 runs (2 atoms): 4 s (6×6×6 k-mesh) and 6 s (9×9×9 k-mesh) on 4 vCPUs.", "Our DFT code, r²SCAN single point with band energies, 3 runs (2 atoms): from 5 s (7×7×7 k-mesh, bands at 4 k-points) to 7 s (6×6×6 k-mesh, bands at 45 k-points) on 4 vCPUs (AMD EPYC), summing to 18 s.", "Our DFT code, HSE06 single point with band energies (2 atoms, 6×6×6 k-mesh, bands at 3 k-points): 13 s on 16 vCPUs (AMD EPYC).", "Our DFT code, r²SCAN DFPT Γ-point phonons, permittivity and Born charges with their ground state (2 atoms, 7×7×7 k-mesh, further k-points of its own for the field's response): 16 s on 4 vCPUs (AMD EPYC).", "pydefect, finite-size charge corrections, 10 runs: 2 to 3 s each on 4 vCPUs, summing to 26 s.", "Its runs, timed or not, include those on the perfect crystal, and any on an element, but not those behind its hull of competing phases."]}}